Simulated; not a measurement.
{"formula": "BaZnF6", "space_group": "R-3m", "property": "phonon spectrum", "method": {"name": "harmonic phonons by finite displacements in r²SCAN", "program": "Our DFT code for the forces and phonopy 4.13 for the interpolation, with our own scripts for the force constants and sums", "known_error": "In our tests of r²SCAN, 11 of 136 crystals with a measured structure had an imaginary mode, and in 7 crystals whose lowest mode was at 20i to 73i cm⁻¹, VASP's lay within 9 cm⁻¹ of it."}, "notes": ["The force constants are from frozen waves at 4 distinct wavevectors, on a superlattice that is at least 12 Å across.", "In its magnetic state the force constants repeat in a cell 2 times the primitive one, in which modes are counted.", "The modes are counted in a larger cell than the crystal's primitive one, and each wave holds several of the crystal's own. So Γ, the zone's boundary and a wave that doubles the cell are here the larger cell's, and no frequency counts as the crystal's value at one of those.", "A negative frequency is an imaginary one.", "Wavevectors q are in the reciprocal axes of the conventional cell.", "The remaining notes are on the crystal's structure and ground state.", "r²SCAN can choose the wrong magnetic order, or give one to a crystal that really has none."], "caution": "Some of these results are doubtful; see the notes after them.", "structure": {"cell": {"a": 7.42, "c": 7.068}, "sites": [["Ba", "3a", 0, 0, 0], ["Zn", "3b", 0, 0, 0.5], ["F", "18h", 0.1158, 0.8842, 0.661]], "relaxed_in": "r²SCAN", "starting_structure": "a calculated one from the Alexandria database"}, "values": {"has_imaginary_modes": true, "most_imaginary_frequency_cm-1": -45, "most_imaginary_at": "Γ, in the larger cell", "highest_frequency_cm-1": 528, "dispersion_in_the_larger_cell_cm-1": {"(ζ, 0, 0)": {"ζ = 0": [-45, 0, 0, 0, 92, 92, 95, 95, 98, 109, 109, 109, 110, 110, 117, 128, 130, 130, 132, 184, 203, 203, 211, 211, 222, 222, 227, 227, 242, 242, 250, 250, 252, 256, 274, 311, 359, 359, 366, 366, 463, 473, 487, 487, 495, 495, 507, 522], "ζ = 3/4*": [45, 46, 56, 59, 63, 79, 79, 81, 87, 109, 110, 112, 118, 118, 123, 131, 134, 135, 151, 169, 202, 206, 210, 212, 224, 225, 226, 232, 244, 245, 248, 251, 251, 266, 288, 289, 356, 358, 359, 361, 460, 463, 491, 498, 499, 500, 521, 523], "ζ = 3/2": [45, 52, 60, 61, 69, 76, 79, 90, 92, 93, 113, 114, 122, 125, 126, 130, 134, 137, 140, 161, 201, 204, 209, 213, 219, 226, 230, 233, 243, 248, 250, 251, 254, 270, 285, 288, 354, 354, 359, 374, 460, 461, 486, 496, 500, 502, 519, 524]}, "(ζ, ζ, 0)": {"ζ = 0": [-45, 0, 0, 0, 92, 92, 95, 95, 98, 109, 109, 109, 110, 110, 117, 128, 130, 130, 132, 184, 203, 203, 211, 211, 222, 222, 227, 227, 242, 242, 250, 250, 252, 256, 274, 311, 359, 359, 366, 366, 463, 473, 487, 487, 495, 495, 507, 522], "ζ = 1/3*": [37, 51, 64, 68, 80, 80, 81, 85, 92, 97, 107, 113, 119, 120, 121, 133, 134, 136, 152, 152, 204, 206, 208, 208, 217, 220, 235, 238, 239, 242, 252, 253, 257, 266, 283, 293, 354, 357, 367, 367, 461, 462, 489, 494, 498, 504, 517, 519], "ζ = 1/2": [45, 52, 60, 61, 69, 76, 79, 90, 92, 93, 113, 114, 122, 125, 126, 130, 134, 137, 140, 161, 201, 204, 209, 213, 219, 226, 230, 233, 243, 248, 250, 251, 254, 270, 285, 288, 354, 354, 359, 374, 460, 461, 486, 496, 500, 502, 519, 524]}, "(0, 0, ζ)": {"ζ = 0": [-45, 0, 0, 0, 92, 92, 95, 95, 98, 109, 109, 109, 110, 110, 117, 128, 130, 130, 132, 184, 203, 203, 211, 211, 222, 222, 227, 227, 242, 242, 250, 250, 252, 256, 274, 311, 359, 359, 366, 366, 463, 473, 487, 487, 495, 495, 507, 522], "ζ = 3/8*": [-28, 40, 40, 52, 78, 78, 88, 90, 97, 97, 102, 102, 122, 122, 125, 130, 130, 130, 148, 180, 202, 202, 213, 213, 224, 224, 230, 230, 244, 244, 246, 246, 246, 263, 283, 300, 356, 356, 361, 361, 461, 466, 492, 492, 499, 499, 517, 524], "ζ = 3/4": [52, 53, 55, 55, 55, 55, 80, 80, 99, 99, 100, 100, 128, 128, 129, 129, 131, 131, 166, 170, 207, 207, 208, 208, 229, 229, 230, 230, 245, 245, 246, 246, 261, 262, 286, 286, 356, 356, 356, 356, 458, 458, 499, 499, 499, 499, 527, 527]}}, "density_of_states": {"bin_width_cm-1": 40, "percent_of_modes": [1, 11, 15, 12, 1, 17, 13, 4, 5, 4, 0, 4, 11, 2], "percent_imaginary": 0.2}, "mean_frequency_cm-1": null, "zero_point_energy_meV_per_atom": null, "vibrational_entropy_J_per_K_mol_atoms": null, "isochoric_heat_capacity_J_per_K_mol_atoms": null}, "ground_state": {"method": "r²SCAN", "program": "our DFT code", "energy_above_hull_meV_per_atom": 75, "magnetic_order": "antiferromagnetic"}, "notes_on_the_results": {"notes": ["No Born charges could be had, so the LO–TO splitting is left out near Γ, and the top of each band of modes may be too low. So may the highest frequency, and any gap between the bands may be too wide or not be real.", "There are imaginary modes at 1 of the 4 wavevectors that were calculated. The lowest calculated mode is 45i cm⁻¹ at Γ. It has 100% of its kinetic energy on F, and moves the atoms mostly perpendicular to c. F moves furthest. So the crystal would distort at 0 K, unless zero-point motion prevents it. Heat can make such a structure stable, which harmonic phonons can't show.", "At Γ the optical modes are at 45i, 92 (×2), 95 (×2), 98, 109 (×2), 109, 110 (×2), 117, 128, 130 (×2), 132, 184, 203 (×2), 211 (×2), 222 (×2), 227 (×2), 242 (×2), 250 (×2), 252, 256, 274, 311, 359 (×2), 366 (×2), 463, 473, 487 (×2), 495 (×2), 507 and 522 cm⁻¹.", "On the zone's boundary, where a wave doubles the cell, the lowest mode at each point is 45 cm⁻¹ at q = (1/2, 0, 1/2), 52 cm⁻¹ at q = (0, 0, 3/4) and 60 cm⁻¹ at q = (0, 1/2, 1/4).", "The sums over the modes don't count as values, since they need every mode to be real. With every imaginary mode, which is 0.2% of all, taken as a real one of the same size, the sums over the zone give a mean frequency of 234 cm⁻¹, a zero-point energy of 43.4 meV per atom, and at 298 K an entropy of 29.0 and a heat capacity of 21.9 J/(K·mol of atoms). The lowest gap in the spectrum runs from 184 to 201 cm⁻¹.", "The forces are those of its calculated antiferromagnetic order at 0 K.", "The dispersion's lines are in the reciprocal axes of the conventional cell, and run from Γ up to the wave that doubles the cell in which modes are counted, so each point also has the modes that are folded onto it. A point with * is interpolated, which is least sure for the lowest branches, and can make a real mode imaginary. Without the LO–TO splitting, its longitudinal modes may be too low at ζ = 0, and any interpolated point is less sure.", "The remaining notes are on the crystal's structure and ground state.", "In r²SCAN, a gap as narrow as this crystal's is often half the real one, or less."]}, "run_times": {"this_property": ["Our DFT code, r²SCAN single point, 51 runs (spin-polarised): from 37 s (32 atoms, 200 k-points) to 5.0 min (64 atoms, 100 k-points) on 16 vCPUs, summing to 2.3 h.", "Our DFT code, PBEsol single point (32 atoms, 25 k-points, spin-polarised): 34 s on 4 vCPUs (Intel Xeon).", "Our DFT code, PBEsol single point (32 atoms, 245 k-points, spin-polarised): 31 s on 16 vCPUs (Intel Xeon).", "Our DFT code, PBEsol relaxation (32 atoms, 108 k-points, spin-polarised, 6 steps): 22 s on 16 vCPUs (Intel Xeon).", "Our DFT code, PBEsol single point with band energies (32 atoms, 245 k-points, bands at 90 k-points, spin-polarised): 81 s on 16 vCPUs (Intel Xeon).", "phonopy, phonon spectrum and thermal properties from given force constants (16 atoms): 2 s on 4 vCPUs (Intel Xeon).", "phonopy, phonon density of states from given force constants (16 atoms): 2 s on 4 vCPUs (Intel Xeon).", "phonopy, phonon dispersion from given force constants (16 atoms): 3 s on 4 vCPUs (Intel Xeon).", "Together these used 37 vCPU-hours."]}}